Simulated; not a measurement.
{"formula": "Hf2V3Mo", "space_group": "R-3m", "property": "electric field gradients and quadrupole couplings", "method": {"name": "r²SCAN", "program": "dft", "known_error": "In our tests on 74 crystals, none a known magnet or with a U, 83 quadrupole couplings lay typically 10% from the measured ones, but small ones can be far off, and in four salts with nearly degenerate d orbitals Fe's Mössbauer splittings were mostly 1.6 to 3 times too large."}, "notes": ["The gradients are for atoms at rest. Vzz is the tensor's principal value of largest size. A coupling is the size of eQVzz/h, for the isotope's tabulated quadrupole moment Q (Stone, IAEA, INDC(NDS)-0833, 2021).", "Spin–orbit coupling is left out, which can move the gradients at and beside Hf. In our tests it moved some heavy elements' by next to nothing, and Bi's in Bi₂Se₃ by over half.", "The gradients are those of the magnetic state, whose order, uneven filling of the orbitals or slight distortion can give a site a gradient or an asymmetry that the structure's symmetry forbids. Where it makes a site's atoms differ, the largest is given. An NQR line leaves out the hyperfine field of that order, which would split it."], "caution": "Some of these results are doubtful; see the notes after them.", "structure": {"cell": {"a": 5.308, "c": 12.231}, "sites": [["Hf", "6c", 0, 0, 0.3743], ["V", "9d", 0.5, 0, 0.5], ["Mo", "3a", 0, 0, 0]], "relaxed_in": "r²SCAN", "starting_structure": "a calculated one from the Alexandria database"}, "values": {"sites": {"Hf": {"Vzz_1e21_V_per_m2": 8.81, "asymmetry": 0.05, "isotope": "177Hf", "quadrupole_coupling_size_MHz": 718, "highest_NQR_line_MHz": 154}, "V": {"Vzz_1e21_V_per_m2": 2.29, "asymmetry": 0.16, "isotope": "51V", "quadrupole_coupling_size_MHz": 2.88, "highest_NQR_line_MHz": 0.615}, "Mo": {"Vzz_1e21_V_per_m2": 16.6, "asymmetry": 0.01, "isotope": "95Mo", "quadrupole_coupling_size_MHz": 8.82, "highest_NQR_line_MHz": 2.65}}}, "ground_state": {"method": "r²SCAN", "program": "dft", "energy_above_hull_meV_per_atom": 0, "magnetic_order": "ferrimagnetic", "kind_of_order_is_decided_in_this_method": false}, "notes_on_the_results": {"notes": ["By Löwdin's projections, V's d orbitals hold 3.95 electrons, and dxy + dx²−y² − (dxz + dyz)/2 − dz² is +0.04, with z along the axis of Vzz. These counts move charge from anions to cations, so they compare only between sites with like neighbours, and to about 0.03 electron. A positive imbalance makes Vzz more positive, but uneven p orbitals, which aren't counted, often outweigh it.", "At Hf and Mo, a coarser mesh of k-points may change the gradient by up to a quarter, or by 0.04 × 10²¹ V/m² where it is small.", "The remaining notes are on the crystal's structure and ground state.", "The magnetic order is undecided, since the lowest states are too close to rank with confidence. DFT often gives a metal weak moments that the real one lacks, so this one's may not be real."]}, "run_times": {"this_property": ["r²SCAN single point with electric field gradients, 2 runs (6 atoms, spin-polarised): 83 s (1,872 k-points) and 2.5 min (16×16×16 k-mesh) on 16 vCPUs (AMD EPYC).", "r²SCAN single point (6 atoms, 1,024 k-points, spin-polarised): 64 s on 16 vCPUs (AMD EPYC).", "Together these used 79 vCPU-minutes."]}}